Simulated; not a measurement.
{"formula": "TlBiS2", "space_group": "R-3m", "property": "point defect", "of": {"defect": "Cr on Bi's site"}, "method": {"name": "r²SCAN+rVV10 supercell at one k-point, searched from several starting structures in PBEsol, corrected for its size, and set against HSE06's band edges", "program": "VASP 6.6.1, with our DFT code for the band edges and the permittivity, and pydefect 0.10.1 for the correction", "known_error": "Twenty-nine levels of Ti to Cu, nearly all in tetrahedral semiconductors, were 0.2 eV from measured ones on average, but both in gaps of over 3.5 eV were 0.8 too high; formation energies were 0.5 eV off for Schottky and Frenkel pairs, nearly all in halides, and a like calculation of neutral oxygen vacancies was 0.8 eV off."}, "notes": ["Charges from +4 to −1 were calculated, in a supercell of 48 atoms whose images lie 11.3 Å apart. There, at one mean-value k-point, away from Γ, VASP relaxed 34 defect structures with PBEsol, and then, with r²SCAN+rVV10, the best at each charge that the defect held. A relaxation stops, often at its first step in the second functional, once it is predicted to gain under 4 meV more in the first or 8 meV in the second, and that gain is counted. One that runs out of steps may have up to 50 meV left. The size correction (after Kumagai and Oba) uses a static permittivity of 63 to 101 by axis.", "The remaining notes are on the crystal's structure and ground state.", "The ground state's two gaps alone don't show whether spin–orbit coupling has inverted the bands.", "Without spin–orbit coupling, the gap in r²SCAN+rVV10 of a compound of Pb, Bi or Po can be far wider than the real one, as it is in PbTe and Bi₂Te₃.", "With spin–orbit coupling a gap in r²SCAN+rVV10 is usually too narrow, unless the bands are inverted, so it needn't be nearer the real one than the gap without."], "caution": "Some of these results are doubtful; see the notes after them.", "structure": {"cell": {"a": 4.095, "c": 22.098}, "sites": [["Tl", "3a", 0, 0, 0], ["Bi", "3b", 0, 0, 0.5], ["S", "6c", 0, 0, 0.2376]], "relaxed_in": "r²SCAN+rVV10", "starting_structure": "a measured one from the Crystallography Open Database"}, "values": {"host_band_gap_eV": 0.83, "stable_charges": [0], "transition_levels": [], "formation_energy_with_fermi_level_at_valence_band_top_eV": {"+2": 1.48, "+1": 1.05, "0": 0.66, "-1": 1.69}, "formation_energy_with_fermi_level_in_mid_gap_eV": 0.66, "growth_for_these_energies": {"favours_the_defect": "most", "chemical_potentials_from_elements_at_0_K_eV": {"Cr": -1.45, "Bi": 0.0}, "in_equilibrium_with": ["solid Tl₄Bi₂S₅ from the Materials Project", "solid TlCr₃S₅ from the Materials Project"]}, "unpaired_electrons": {"0": 3}}, "ground_state": {"method": "r²SCAN+rVV10", "program": "our DFT code", "energy_above_hull_meV_per_atom": 0, "magnetic_order": "none"}, "notes_on_the_results": {"notes": ["Aligned by the mean electrostatic potential, HSE06's valence-band top lies 0.15 eV below r²SCAN+rVV10's, and its conduction-band bottom 0.07 eV above r²SCAN+rVV10's, whose gap is 0.61 eV with the supercell's settings. These values leave out spin–orbit coupling, which narrows the ground state's gap by 0.52 eV. Unless it is said below, a deep level stays put while those edges move, so its depth changes by that edge's shift.", "The defect is neutral at every Fermi level, with no level in the gap. No positive state was found to be stable in the gap (though the crossing (+1/0) lies only 0.40 eV inside the valence band). No negative state was found to be stable in the gap (though the crossing (0/−1) lies only 0.20 eV inside the conduction band).", "At a charge of 0, with three unpaired electrons and 91% of the atoms' spin on one Cr, it has 6 S at 2.50 Å, where Bi had 6 S at 2.84 Å.", "At a charge of −1 at least one starting structure didn't settle, or rearranged the whole cell, and is left out. Where Cr has a partly filled d or f shell, its levels are less sure, since r²SCAN misplaces such a shell.", "With the Fermi level at the valence-band top, the formation energy is 2.79 eV at a charge of +4 and 2.00 eV at +3. By these runs those charges are never stable, and in a larger cell the defect may not keep them.", "At a charge of +2 and +1, where it isn't stable, the last carriers may be the band's own, which only so small a cell holds near the defect. Only the nearest neighbours are listed, so longer bonds may be left out."]}, "run_times": {"this_property": ["Our DFT code, r²SCAN single point, 2 runs (4 atoms): 3 s (100 k-points) and 3 s (392 k-points) on 4 vCPUs (AMD EPYC).", "Our DFT code, r²SCAN single point with band energies, 2 runs (4 atoms, 256 k-points): 3 s (bands at 14 k-points) and 5 s (bands at 150 k-points) on 4 vCPUs (AMD EPYC).", "Our DFT code, HSE06 single point with band energies (4 atoms, 196 k-points, bands at 1 k-point): 44 s on 16 vCPUs (Intel Xeon).", "Our DFT code, r²SCAN single point with band energies (4 atoms, 196 k-points, bands at 4 k-points): 7 s on 4 vCPUs (Intel Xeon).", "Our DFT code, r²SCAN DFPT Γ-point phonons, permittivity and Born charges with their ground state (4 atoms, 392 k-points, further k-points of its own for the field's response): 30 s on 16 vCPUs (Intel Xeon).", "Our DFT code, r²SCAN DFPT Γ-point phonons with their ground state (4 atoms, 1,728 k-points): 38 s on 16 vCPUs (Intel Xeon).", "pydefect, finite-size charge corrections, 35 runs: 2 to 7 s each on 4 vCPUs, summing to 93 s.", "Its runs, timed or not, include those on the perfect crystal, and any on an element, but not those behind its hull of competing phases."]}}